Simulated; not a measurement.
{"formula": "BaScMg4", "space_group": "F-43m", "property": "orbital make-up of the electronic states", "method": {"name": "r²SCAN, with Löwdin's projections of the states", "program": "our DFT code", "known_error": "In our tests on 61 crystals, our DFT code and VASP agreed within 0.05 eV on a centre and 1 point on a share nine times in ten, but another choice of orbitals often changes a share by 10 to 60% of itself, and typically moves a centre by 0.1 eV, or by 0.3 for an early metal's d and 0.7 for a metal's p."}, "notes": ["Our DFT code projects the states on free atoms' orbitals, made orthogonal by Löwdin's method, and our own script averages over energy, so counts and shares are approximate.", "A shell's centre is the mean energy of the middle 80% of its filled states, over all its element's atoms, and its marks are the means around their 10% and 90% points. Its count includes its share of the bonds, so a formally empty shell has one too.", "Energies are from the Fermi level, and states are counted down to −17 eV. A shell may have gaps between its marks, so its centre is a mean and needn't be a level. Weight in a distant band can pull a mark far out, and the centre too.", "Densities of states are of both spins, and are converged to about 5%, except beside narrow peaks and in dips. Those at the Fermi level are averaged over about 0.1 eV, so beside a steep edge they take in its tail.", "The rest of the states lies in shells that aren't named, such as most elements' outer s, or in no orbital, as between the atoms. Most metals' empty p shells aren't projected on, so their neighbours' counts and shares take in part of that weight.", "The empty d shell of Ba is projected on for the shares, and not for the counts.", "The d shells of Ba and Sc are wide enough to take in part of the neighbours' states, so their weight in the filled states and at the Fermi level can be too high.", "These states are calculated without spin–orbit coupling, which would split Ba 5p."], "structure": {"cell": {"a": 8.76}, "sites": [["Ba", "4a", 0, 0, 0], ["Sc", "4c", 0.25, 0.25, 0.25], ["Mg", "16e", 0.6236, 0.6236, 0.6236]], "relaxed_in": "r²SCAN", "starting_structure": "a calculated one from the Alexandria database"}, "values": {"filled_shells": {"Ba 5p": {"electrons_per_atom": 6.0, "centre_eV": -13.7, "lower_mark_eV": -13.7, "upper_mark_eV": -13.7}, "Sc 3d": {"electrons_per_atom": 1.9, "centre_eV": -0.67, "lower_mark_eV": -2.4, "upper_mark_eV": -0.1}}, "states_at_the_fermi_level_per_eV_per_atom": 0.68, "mean_states_per_eV_per_atom_in_ranges_from_the_fermi_level": {"−1.5 to 0 eV": 0.64, "−0.3 to 0 eV": 1.01, "0 to 0.3 eV": 0.69, "0 to 1.5 eV": 0.8}, "shares_at_the_fermi_level_percent": {"Sc 3d": 43, "Ba 5d": 18, "the rest": 39}, "states_at_the_fermi_level_per_eV_per_atom_of_its_element": {"Ba 5d": 0.75, "Sc 3d": 1.73}}, "ground_state": {"method": "r²SCAN", "program": "our DFT code", "energy_above_hull_meV_per_atom": 102, "magnetic_order": "none"}, "notes_on_the_results": {"notes": ["Within 1.5 eV of the Fermi level the density of states, per eV and atom and averaged over about 0.1 eV, is highest (1.75) at +0.75 eV. It stays above half of that from +0.38 to +0.97 eV. Within 1.5 eV of the Fermi level it is lowest (0.032) at +1.25 eV."]}, "run_times": {"this_property": ["Our DFT code, r²SCAN single point with density of states, 2 runs (6 atoms, 7×7×7 k-mesh, 13×13×13 k-mesh for the density of states): 39 to 40 s each on 4 vCPUs (Intel Xeon).", "Of these, the runs added for the analysis of the shells (methods run: r²SCAN) used 2.6 vCPU-minutes.", "Of these, the runs added for the analysis of the Fermi level (methods run: r²SCAN) used 2.7 vCPU-minutes.", "A calculation may also rest on runs that weren't added for it."]}}